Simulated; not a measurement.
{"formula": "SiO2", "space_group": "P3_221", "property": "point defect", "of": {"defect": "Mg on Si's site"}, "method": {"name": "DD-RSH-CAM supercell at one k-point, with the atoms relaxed from where r²SCAN left them after a search in PBEsol, and corrected for its size", "program": "VASP 6.6.1, with our DFT code for the band gap and the permittivities, and pydefect 0.10.1 for the correction", "known_error": "This sort of defect wasn't checked systematically, but donors' levels deeper than 0.1 eV were 0.4 eV from measured ones on average, and anion vacancies' 0.2 eV; those tests had no relaxation in the hybrid. This method failed a later check on impurities of many sorts, though it would have passed without the cases in Ge. It missed 6 of 24 measured levels, and we allowed at most a fifth. With each missed one put at a band edge, it was off by 19% of the gap on average, and a guess of mid-gap by 28%. That leaves out 82 more, which it hadn't settled or hadn't been run for. Of the 17 in hosts other than Ge it missed 3, and was off by 14%, against that guess's 25%."}, "notes": ["Charges from +2 to −2 were calculated, in a supercell of 72 atoms whose images lie 9.8 Å apart. There, at one mean-value k-point, away from Γ, VASP relaxed 24 defect structures with PBEsol, and then, with r²SCAN, the best at each charge that the defect held. A relaxation stops, often at its first step in the second functional, once it is predicted to gain under 4 meV more in the first or 8 meV in the second, and that gain is counted. One that runs out of steps may have up to 50 meV left. The size correction (after Kumagai and Oba) uses a static permittivity of 4.4 to 4.6 by axis.", "Each charge's spin was chosen at a k-point that splits degenerate levels, and in PBEsol unless another came close there, so a higher one may be the true one. Only the nearest neighbours are listed, so longer bonds may be left out.", "The remaining notes are on the crystal's structure and ground state.", "The gap in r²SCAN is typically 20 to 30% too narrow, by our tests."], "caution": "Some of these results are doubtful; see the notes after them.", "values": {"stable_charges": null, "transition_levels": null}, "structure": {"cell": {"a": 4.923, "c": 5.418}, "sites": [["Si", "3a", 0.4693, 0, "2/3"], ["O", "6c", 0.1448, 0.7315, 0.5483]], "relaxed_in": "r²SCAN", "starting_structure": "a measured one from the Crystallography Open Database"}, "ground_state": {"method": "r²SCAN", "program": "our DFT code", "energy_above_hull_meV_per_atom": 0, "magnetic_order": "none"}, "notes_on_the_results": {"notes": ["The defect's levels aren't settled, since at a charge of +2 and 0 the whole cell rearranged. Started from the same rearrangement, the perfect supercell gains nothing that matters in PBEsol, so the rearrangement is the defect's own, and reaches too far for this cell. The study goes on without counting those runs of the defect, so none of the numbers below is settled. That leaves no calculated state at a charge of 0, though one there may be stable. It may lie far lower, so any formation energy below may be far too high, and any charge beyond those that were calculated is a guess.", "VASP then relaxed the perfect cell and six of the defect's structures in DD-RSH-CAM, on the same lattice. The perfect cell's atoms moved by up to 0.12 Å, which gained 1.12 eV, and the defect's structures were given the same moves beforehand. The valence-band top is the perfect cell's highest level, moved by r²SCAN's step from its k-point to the true top. The gap of 10.94 eV is DD-RSH-CAM's by our DFT code on r²SCAN's structure, plus the 0.09 eV by which relaxing widened it at the cell's k-point. DD-RSH-CAM's share of exact exchange falls from 100% at short range to 42% at long range, which is the inverse of the crystal's electronic permittivity, and is half way between at 0.3 Å.", "As the Fermi level rises through the gap, the defect's charge goes from +2 to +1, then −1, then −2. (+2/+1) lies 2.24 eV above the valence-band top and 8.71 eV below the conduction-band bottom. (+1/−1) isn't settled: at a charge of 0, a state that holds its hole may be missing. Whatever that state's energy, the charges +1 and −1 cross 3.81 eV above the valence-band top and 7.14 eV below the conduction-band bottom, so the acceptor level is at least that deep. The charge of +1 may not be stable at all, since the state at a charge of 0 may lie lower. (−1/−2) lies 5.38 eV above the valence-band top and 5.56 eV below the conduction-band bottom.", "Counting from the valence-band top, the study from r²SCAN's energies, in HSE06's gap of 7.8 eV, has (0/−1) not settled; (−1/−2) at 4.13 eV. That puts (−1/−2) 3.65 eV below HSE06's conduction-band bottom. That study's energy at a charge of −1 isn't plain r²SCAN's, whose self-interaction tends to spread a carrier. The trapped hole's energy is taken from its orbital, as calculated in the same structure without that carrier.", "At a charge of −2, it has 4 O at 1.88 Å, where Si had 4 O at 1.59 Å. At a charge of −1, with one unpaired electron and 91% of the atoms' spin on one O, it has 4 O at 1.82 to 2.07 Å, where Si had 4 O at 1.59 Å, and lies 0.4 Å off the site. At a charge of +1, with three unpaired electrons and 90% of the atoms' spin on three O, it has 4 O at 1.78 to 1.96 Å, where Si had 4 O at 1.59 Å. At a charge of +2, with four unpaired electrons and 90% of the atoms' spin on four O, it has 4 O at 1.90 to 1.94 Å, where Si had 4 O at 1.59 Å.", "The defect's own relaxation in DD-RSH-CAM gained 0.53 eV at +2, 0.99 eV at +1, 0.15 eV at −1 and 0.11 eV at −2. With self-interaction taken out, the study in r²SCAN traps a hole 4.13 eV from the valence-band top, at a charge of −1. Methods can differ by half an eV or more on such a carrier, even on one structure.", "At a charge of −1 the defect can capture an electron from the conduction-band bottom, which frees 5.56 eV. Its luminescence isn't settled, since its levels aren't, so these numbers are only for information. The atoms then move, by 2.1 amu^½ Å in mass-weighted distance, and give 1.78 eV to phonons, so the emission peaks at 3.79 eV. Of that relaxation, 0.45 eV is the correction for the cell's size, mostly for the ions' polarisation beyond it. The motion and its forces are only those within the cell. By the forces that set off that motion, the phonons' mean energy is 95 meV, and so the Huang–Rhys factor is 19. That makes the band 0.97 eV wide at half its height in the cold, and 0.99 eV at 300 K. The two states' parabolas cross 2.0 eV up, which is the classical barrier to capture without light. Any error in DD-RSH-CAM's gap passes into these energies.", "At a charge of +2 and 0 at least one starting structure didn't settle, or rearranged the whole cell, and is left out.", "No functional gave this defect settled charges or levels, so there are none to compare."]}, "run_times": {"this_property": ["Our DFT code, r²SCAN DFPT permittivity and Born charges with their ground state (9 atoms, 5×5×5 k-mesh, further k-points of its own for the field's response): 7 s on 4 vCPUs (AMD EPYC 9R45).", "Our DFT code, RPA@r²SCAN dielectric matrix at one q-point with its ground state (9 atoms, 9 k-points, 1,021 empty bands, 150 eV screening cutoff): 10 s on 16 vCPUs (AMD EPYC).", "Our DFT code, DD-RSH-CAM single point (9 atoms, 4×4×4 k-mesh): 12 s on 16 vCPUs (AMD EPYC).", "Our DFT code, DD-RSH-CAM's screened stand-in single point with band energies (9 atoms, 4×4×4 k-mesh, bands at 3 k-points): 17 s on 16 vCPUs (AMD EPYC).", "Our DFT code, r²SCAN single point (9 atoms, 5×5×5 k-mesh): 3 s on 4 vCPUs (AMD EPYC).", "Our DFT code, HSE06 single point with band energies (9 atoms, 4×4×4 k-mesh, bands at 3 k-points): 11 s on 16 vCPUs (AMD EPYC).", "Our DFT code, r²SCAN single point with band energies (9 atoms, 180 k-points, bands at 4 k-points): 4 s on 4 vCPUs (AMD EPYC).", "Our DFT code, r²SCAN DFPT Γ-point phonons, permittivity and Born charges with their ground state (9 atoms, 5×5×5 k-mesh, further k-points of its own for the field's response): 11 s on 16 vCPUs (AMD EPYC).", "pydefect, finite-size charge corrections, 35 runs: 2 to 4 s each on 4 vCPUs, summing to 78 s.", "Its runs, timed or not, include those on the perfect crystal, and the semilocal search for the defect's structures."]}}